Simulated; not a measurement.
{"formula": "CuCd2TeO6", "space_group": "C2/m", "property": "band gap", "method": {"name": "HSE06, without phonons or spin–orbit coupling, but for the values that name the coupling", "program": "dft", "known_error": "In our tests on nine magnetic oxides of copper, HSE06's gap was always wider than the measured one, by 1.4 eV on average."}, "notes": ["Whether the gap is direct is judged in the zone of the magnetic cell, which is twice as large as the crystal's primitive cell and folds its bands.", "Excitations within a partly filled d shell can absorb light far below this gap.", "That is with the moments along c, and is only an estimate, since a magnet's band edges may be other states in the two methods.", "The remaining notes are on the crystal's structure and ground state.", "r²SCAN can choose the wrong magnetic order, or give one to a crystal that really has none."], "structure": {"cell": {"a": 10.122, "b": 5.349, "c": 5.144, "beta": 120.3}, "sites": [["Cu", "2a", 0, 0, 0], ["Cd", "4i", 0.2467, 0, 0.7122], ["Te", "2d", 0, 0.5, 0.5], ["O", "4i", 0.2963, 0, 0.1691], ["O", "8j", 0.0715, 0.2476, 0.3232]], "relaxed_in": "r²SCAN", "starting_structure": "a calculated one from the Alexandria database"}, "values": {"band_gap_eV": 2.61, "gap_type": "indirect", "least_direct_gap_eV": 2.66, "band_gap_with_spin_orbit_eV": 2.61, "sizes_of_the_largest_moments_within_atomic_spheres_μB": {"Cu": 0.75}}, "ground_state": {"method": "r²SCAN", "program": "dft", "energy_above_hull_meV_per_atom": 26, "band_gap_eV": 1.38, "band_gap_with_spin_orbit_eV": 1.38, "magnetic_order": "antiferromagnetic"}, "notes_on_the_results": {"notes": ["Spin–orbit coupling doesn't change the gap in r²SCAN on this structure, and so is taken not to change HSE06's."]}, "run_times": {"this_property": ["HSE06 single point with band energies (20 atoms, 32 k-points, bands at 5 k-points, spin-polarised): 27 s on 16 vCPUs (AMD EPYC)."]}}